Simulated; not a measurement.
{"step": "CoI* → Co* + I*", "face": "CoAl(110)", "about": "Part of a network of reactions for the thermal atomic layer deposition of CoAl on itself. The slab was cut from the crystal at rev-vdW-DF2's lattice (a = 2.839 Å), and is 6.2 Å thick, with its lowest 50% of atoms held and Al and Co outermost. It's the face that NiAl and RhAl have lowest in rev-vdW-DF2, and its surface energy is 5% above that of CoAl's own lowest, (210), at the middle of the film's range of chemical potentials. In rev-vdW-DF2's tests of this slab with Cl, CO and an adatom, a finer k-mesh than the energies' moved an energy of adsorption by up to 0.02 eV (0.8%), a wider cell (where the site was the same) by 0.006 eV (0.3%), and more held layers by 0.04 eV (1.9%), where the percentages are of those energies' mean size. The clean slab has no moment in rev-vdW-DF2, but r²SCAN+rVV10 has a magnetic state that is 41 meV an atom lower, which isn't used.", "method": "Plane-wave PAW DFT in our DFT code. rev-vdW-DF2 made the structures and vibrations, from starts that learned potentials proposed, and r²SCAN+rVV10, optB88-vdW and RPBE are single points on those structures. optB88-vdW is close kin to rev-vdW-DF2, so their agreement shows little, and RPBE has no dispersion, so it binds large fragments too weakly. A star marks what is adsorbed. Each fragment is alone in its cell on a clean face, where a film that grows is crowded and rough. Energies are electronic, with no zero-point energy unless they say so. The slab is Al32Co32, with its lowest 32 atoms held, in a cell of 0.91 nm² by 22.5 Å, with a dipole correction. Its k-mesh is 2×2 shifted for structures and 3×3 shifted for energies, which are extrapolated from a Gaussian smearing of 0.2 eV. Each energy had a search for lower electronic states. rev-vdW-DF2's also tested for a magnet, and the other methods have spin only where it found one. Wavenumbers are with the slab held still, so by the reduced mass the stretch of a bond to one of its atoms is too low, by up to about half where that atom is much the lighter. Reactants and products are each at their lowest found, and apart, from runs that aren't among those timed here. Atoms count as bonded within 1.22 times the sum of their covalent radii plus 0.1 Å, and hollows of different stacking aren't told apart.", "search": "The learned potential PET-MAD began 18 scans and 40 guesses with the bonds half made, and refined the lowest, which it also tried at 24 other places. Another learned potential climbed from 32 copies of the lowest tops. DFT tried 3 of the lowest paths, and a lower one may exist. Moves between sites and conformers are taken to be faster than the step. One calculator jumped between all these structures, which is the likely cause of any warning on its trajectory's energy.", "known_errors": ["Against 15 barriers of small molecules on Ru, Rh, Ir and NiAl, derived from measurements (three are those of functionals that match molecular beams, one of them RPBE), the mean absolute error was 0.41 eV (46% of the mean size) in rev-vdW-DF2, 0.50 (55%) in r²SCAN+rVV10, 0.35 (39%) in optB88-vdW and 0.16 (18%) in RPBE. On average rev-vdW-DF2 put the 7 from the gas 0.56 eV (77%) too low, the 5 splittings on the surface 0.29 eV (31%) too low and the 3 recombinations 0.28 eV (22%) too high. In rev-vdW-DF2, 29 differences between them of over 0.2 eV (0.87 on average) were 58% off, and 86% had the right sign. So rev-vdW-DF2 missed our pass mark (0.2 eV and 25%, with differences under 50% off and 85% right in sign). RPBE met it. Trends between faces are barely tested. No measured case had a halogen, a precursor or a large ligand, or was on Mo or a silicide.", "In all 26 whole reactions that were checked against tabulated enthalpies (of metal halides, carbonyls and RuO₄), all four methods put the way from the gaseous precursor to the film too far uphill, by a mean 1.6 to 1.9 eV a molecule (47% to 57% of the mean size). Their spread doesn't show this error, and how it's shared among the steps is unknown.", "A random 162 steps were searched again on PET-MAD alone, about three times as hard and from another seed. In rev-vdW-DF2 its top was over 0.1 eV lower (about 14% of a typical barrier) in 24, and that much higher in 11. Only 10 of the lower ones were converged saddles that lead to the products, and those were at most 0.5 eV lower.", "As a test of the program alone, VASP made r²SCAN+rVV10 single points on the same structures for 1099 steps of smaller fragments without spin. Its barriers differed from our DFT code's by a mean 0.004 eV (0.6% of their mean size), and by at most 0.03."], "outcome": "On the lowest proposed path DFT found no saddle, and its start relaxed straight to the products. The top is no stationary point: DFT relaxed it with its reacting coordinates held where PET-MAD's path was highest, and with springs on any other bond within the adsorbate that was about to part.", "top_above_the_reactants_eV": {"optB88-vdW": 0.12, "RPBE": 0.03}, "reaction_energy_eV": {"rev-vdW-DF2": -0.26, "optB88-vdW": -0.25, "RPBE": -0.31, "signs": "agree"}, "rates": {"about": "By transition-state theory, at kT/h over the highest in free energy of the top and the two sides, with no tunnelling, diffusion or count of equivalent paths. Where two fragments meet, a constant is per site, and is to be multiplied by both coverages. The adsorbate's atoms vibrate harmonically on a rigid slab, with imaginary modes and those under 50 cm⁻¹ raised to that, which understates the entropy of what is loosely bound.", "°C": [200, 300, 400], "forward": {"rev-vdW-DF2_zero_point_change_to_the_top_eV": 0.0, "rev-vdW-DF2_prefactor_over_the_top_at_300_°C_per_s": "1.3e+12", "log10_rate_constant_per_s": {"rev-vdW-DF2": [10.7, 10.9, 11.1], "r²SCAN+rVV10": [10.8, 11.0, 11.2], "optB88-vdW": [10.9, 11.1, 11.3], "RPBE": [11.8, 11.8, 11.9], "range": [1.1, 0.9, 0.8], "range_without_RPBE": [0.2, 0.2, 0.2]}}, "backward": {"rev-vdW-DF2_zero_point_change_to_the_top_eV": 0.0, "rev-vdW-DF2_prefactor_over_the_top_at_300_°C_per_s": "1.8e+12", "log10_rate_constant_per_s": {"rev-vdW-DF2": [8.1, 8.8, 9.3], "r²SCAN+rVV10": [8.6, 9.2, 9.7], "optB88-vdW": [8.4, 9.1, 9.6], "RPBE": [8.7, 9.3, 9.7], "range": [0.6, 0.5, 0.4], "range_without_RPBE": [0.5, 0.4, 0.4]}}}, "in_rev-vdW-DF2": {"apart": {"CoI*": "Co to 2 Al and 2 Co; I to 2 Al and 2 Co", "Co*": "Co to 2 Al and 2 Co", "I*": "I to 2 Al and 2 Co"}, "along_the_path": {"top": {"eV_against_the_top_on_the_structures_mesh": 0.0, "parting_Co1–I2_Å": 2.76, "bonded": "Co to 2 Al and 2 Co; I to 1 Al and 1 Co"}, "after": {"eV_against_the_top_on_the_structures_mesh": -0.33, "parting_Co1–I2_Å": 4.03, "bonded": "Co to 2 Al and 2 Co; I to 2 Al and 2 Co"}}, "at_the_top": {"bonds_to_the_slab_Å": {"Co1–Co(s)": [2.25, 2.31], "Co1–Al(s)": [2.36, 2.95], "I2–Co(s)": [2.69], "I2–Al(s)": [2.81]}, "own_bonds_Å": {"Co1–I2": 2.76}, "bader_charge_e": -0.54, "bader_charges_e": {"Co1": -0.17, "I2": -0.38}, "work_function_eV": {"clean": 5.0, "with_it": 4.53}, "d_band_centre_of_the_bonded_atoms_when_clean_eV": -0.72, "moment_of_the_cell_μB": 4.24, "largest_move_of_a_slab_atom_Å": 0.26, "wavenumbers_cm-1": "21i 57 98 122 132 221", "structure_Å": "Co1 0.00 0.00 1.57; I2 1.98 -1.80 2.25; Al(s) -2.04 1.53 0.08; Al(s) 1.27 -0.78 -0.26; Co(s) 0.42 1.52 -0.12; Co(s) -1.22 -0.80 -0.15; Co(s) 2.12 -3.08 -0.11"}}, "doubts": ["Some of these results are doubtful; see the notes after them."], "notes_on_the_results": {"doubts": ["CoI* has a moment, but r²SCAN+rVV10 would make the whole slab a magnet. So that method ran without spin, and its energy includes rev-vdW-DF2's change with spin, of -0.58 eV.", "CoI* had the program's warning on its electronic state: unconfirmed state.", "Co* has a moment, but r²SCAN+rVV10 would make the whole slab a magnet. So that method ran without spin, and its energy includes rev-vdW-DF2's change with spin, of -0.68 eV.", "Co* has a moment in RPBE that differs from rev-vdW-DF2's by over 2 μB, so that energy may include the slab's own magnetism.", "Co* had the program's warning on its electronic state: unconfirmed state.", "The top has a moment, but r²SCAN+rVV10 would make the whole slab a magnet. So that method ran without spin, and its energy includes rev-vdW-DF2's change with spin, of -0.70 eV.", "The top had the program's warning on its electronic state: unconfirmed state."]}, "run_times": ["a search for a fragment's poses with the learned potential PET-MAD (66 atoms): 113 s on 16 vCPUs (AMD EPYC).", "a search for a step's saddles with the learned potential PET-MAD (66 atoms): 400 s on 16 vCPUs (Intel Xeon).", "rev-vdW-DF2 search for a saddle and its ends in our DFT code, with the learned potential PET-MAD choosing the steps, 2 runs (66 atoms): 580 to 1,737 s each on 16 vCPUs (AMD EPYC).", "rev-vdW-DF2 relaxation of a slab in our DFT code (64 atoms): 17 s on 16 vCPUs (AMD EPYC).", "rev-vdW-DF2 single point on a slab in our DFT code, with a search for lower electronic states, 4 runs (64 to 66 atoms): 11 to 533 s each on 16 vCPUs (AMD EPYC).", "r²SCAN+rVV10 single point on a slab in our DFT code, with a search for lower electronic states, 2 runs (64 to 66 atoms): 62 to 123 s each on 16 vCPUs (AMD EPYC).", "optB88-vdW single point on a slab in our DFT code, with a search for lower electronic states, 2 runs (64 to 66 atoms): 23 to 905 s each on 16 vCPUs (AMD EPYC).", "RPBE single point on a slab in our DFT code, with a search for lower electronic states, 2 runs (64 to 66 atoms): 15 to 647 s each on 16 vCPUs (AMD EPYC).", "searches for saddles and their ends with a learned potential, and not DFT (66 atoms): 15 s on one shared H100.", "rev-vdW-DF2 force constants of an adsorbate by finite differences in our DFT code (66 atoms): 174 s on 16 vCPUs (AMD EPYC)."]}